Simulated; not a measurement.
{"material": "amorphous Al₈₁Si₁₉ oxide", "nominal_atomic_percent": {"Al": 31.21, "O": 61.46, "Si": 7.32}, "how_its_cells_were_made": "The learned potential PET-MAD-S 1.6 cooled 6 melts of about 102 atoms (starting temperature 3100 to 3400 K) at 69 to 76 K/ps, with its pressure corrected to DFT's, to 45% of their starting temperature, and then to 300 K in a few ps. VASP, in r²SCAN+rVV10 without spin, then relaxed each glass's atoms and volume at 0 K. Springs kept the hot anions from pairing. So fast a quench leaves more disorder than a real glass has, and the composition may really crystallise or unmix.", "cell": "Number 4 of 6. One cell's values scatter about the glass's.", "atoms_in_the_cell": {"Al": 32, "O": 64, "Si": 8}, "structure": {"method": "A learned potential's quench, last relaxed in r²SCAN+rVV10 by our DFT code.", "cubic_cell_side_angstrom": 10.436, "positions_angstrom": {"Al": [[9.93, 8.81, 1.76], [8.5, 6.6, 10.38], [6.73, 6.14, 8.04], [8.59, 0.02, 7.0], [7.79, 4.48, 1.45], [0.7, 0.95, 6.31], [9.83, 6.12, 7.8], [4.92, 1.03, 10.16], [5.45, 8.28, 6.62], [5.2, 0.45, 7.31], [0.73, 1.36, 3.06], [8.76, 6.32, 5.33], [7.2, 2.94, 8.18], [7.12, 9.16, 9.27], [2.4, 10.01, 8.65], [3.7, 8.79, 1.06], [9.94, 3.64, 9.69], [4.84, 3.79, 9.41], [1.73, 6.55, 2.34], [6.52, 2.66, 3.03], [4.43, 2.18, 4.69], [7.79, 1.52, 0.14], [1.3, 9.29, 3.6], [5.3, 6.41, 1.06], [3.52, 5.84, 7.74], [1.23, 7.61, 9.69], [2.79, 5.68, 0.24], [2.93, 3.01, 6.78], [7.64, 2.05, 5.62], [9.88, 3.43, 6.63], [2.95, 10.17, 5.53], [6.82, 8.29, 1.92]], "O": [[0.65, 7.87, 2.78], [0.89, 2.9, 10.43], [4.53, 5.27, 10.35], [7.27, 5.6, 4.81], [8.04, 3.46, 6.7], [1.33, 0.6, 4.59], [4.22, 1.79, 6.48], [1.85, 8.66, 5.23], [4.62, 5.65, 4.47], [4.13, 0.28, 8.77], [4.34, 9.55, 6.34], [9.46, 1.56, 6.45], [9.79, 4.61, 5.18], [5.93, 2.37, 9.5], [6.34, 4.51, 8.5], [8.79, 7.93, 4.52], [0.04, 6.95, 6.36], [0.0, 10.23, 2.71], [2.46, 6.28, 9.04], [9.02, 4.84, 0.11], [7.15, 9.52, 3.06], [3.27, 3.54, 5.02], [3.65, 2.49, 10.35], [10.2, 9.67, 6.46], [10.22, 4.42, 8.09], [2.7, 5.76, 6.24], [6.35, 8.14, 5.2], [2.17, 0.28, 6.98], [2.81, 9.56, 2.58], [2.55, 4.33, 1.36], [6.32, 9.36, 7.73], [0.86, 0.48, 9.05], [6.88, 1.33, 7.24], [5.11, 6.75, 7.48], [0.31, 2.97, 3.28], [2.67, 8.85, 10.07], [1.52, 8.43, 7.95], [2.25, 1.64, 2.01], [6.0, 6.93, 2.75], [9.95, 6.97, 9.26], [4.74, 2.08, 2.73], [4.36, 0.12, 1.15], [1.21, 6.45, 0.68], [3.79, 0.58, 4.2], [5.48, 8.23, 0.71], [8.45, 7.98, 1.22], [3.7, 4.05, 8.01], [8.78, 9.88, 8.72], [6.65, 0.14, 10.27], [8.31, 2.64, 4.0], [6.24, 4.4, 2.75], [9.25, 0.62, 0.54], [7.82, 10.36, 5.4], [3.47, 6.95, 1.55], [8.22, 6.23, 7.08], [8.57, 2.52, 9.29], [2.03, 5.63, 3.73], [6.97, 5.86, 0.71], [0.17, 8.97, 0.13], [7.4, 2.66, 1.44], [1.19, 2.7, 6.61], [7.31, 7.39, 9.21], [6.13, 2.31, 4.74], [8.96, 4.88, 2.7]], "Si": [[9.46, 3.81, 3.76], [7.55, 8.99, 4.54], [0.78, 8.39, 6.51], [3.11, 5.19, 4.79], [2.3, 2.88, 0.78], [6.08, 5.67, 3.8], [10.04, 10.3, 9.8], [3.67, 0.73, 2.52]]}}, "density": {"method": "The volume that VASP's r²SCAN+rVV10 gave after the learned potential's quench.", "known_error": "It was 4% from the measured density (root mean square) in 45 oxide glasses and dense films.", "g_per_cm3": 3.09}, "thermal_conductivity": {"method": "Calculated by the harmonic theory of Allen and Feldman, in r²SCAN+rVV10 without spin, by our plane-wave PAW DFT code. That relaxed the cell's atoms again at its volume, to 0.003 eV/Å, and found its force constants by perturbation theory, at 500 eV and Γ. They were interpolated to 4×4×4 wavevectors, with the long-ranged forces of the Born charges. A mode's diffusivity sums its couplings to the others by the heat flux, and we gave that sum's delta function a Gaussian's standard deviation of 1.5 meV, which is four spacings of the lower half of the modes. The modes have Bose–Einstein statistics, and the structure is frozen at every temperature. Anharmonicity, the long free paths of sound waves, any electrons' heat and a film's interfaces are left out.", "known_error": "It usually reads low, and it failed its check on films. For about 55 bulk oxide glasses at room temperature, it gave a median 0.8 of the measured value, and 0.65 to 1.1 for eight in ten. About a quarter of those were measured as diffusivities, which we multiplied by our own heat capacities. For 19 oxide and nitride films the median was 0.8 too, but that range was 0.5 to 1.6, and it predicted the changes between one laboratory's films no better than assuming none. In–Zn and In–Ga–Zn oxides read 0.45 to 0.75, and no oxide of Hf or Zr could be checked. Other temperatures are nearly unchecked, and the cold values can be much lower still, as Si₃N₄'s was at 100 K.", "at_300_k_w_per_m_k": 1.35, "along_x_y_and_z_at_300_k_w_per_m_k": [1.29, 1.38, 1.38], "by_temperature_w_per_m_k": {"100 K": 0.5, "150 K": 0.799, "200 K": 1.04, "250 K": 1.22, "300 K": 1.35, "400 K": 1.52, "500 K": 1.62, "600 K": 1.68}}, "dielectric_response": {"method": "Perturbation theory in r²SCAN+rVV10 by our DFT code, on a shifted 2×2×2 mesh, with the ions' part from the harmonic modes at Γ. One soft mode can dominate that part in a cell.", "known_error": "These weren't themselves checked against measurements. In 356 oxide cells both constants were a median 2% above those of a method in VASP, whose static constant erred by about 25% against measured oxides. That one was 1.6 to 1.8 times too high for five of nine films with much La or Zr, and only 0.4 to 0.6 of the four highest measured constants, those of Nb₂O₅, SrTa₂O₆, LaLuO₃ and a bismuth borate.", "electronic_dielectric_constant": 2.74, "static_dielectric_constant": 7.48, "mean_born_charges_e": {"Al": 2.79, "O": -1.8, "Si": 3.2}}, "run_times": ["r²SCAN+rVV10 relaxation, perturbation theory with a field and Allen–Feldman sums in our DFT code (104 atoms): 380 s on 16 vCPUs (AMD EPYC)."]}